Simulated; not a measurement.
{"material": "amorphous SiO₂/largely crystalline HfO₂ with an oxide layer of 75% Ti and 25% V", "family": "dipole layers between amorphous silica and largely crystalline hafnia", "design": {"dopant": "V", "codopant": "Ti", "share": 75}, "added_cations_1e14_per_cm2": {"Ti": 5.44, "V": 1.81}, "method": "Learned potentials made this structure. NEP89 quenched the two films, and PET-MAD relaxed them, and then, with every mass set to 25 u, melted the middle of the stack at 5000 K, held it at 3200 K for 4.5 ps, cooled it to 1400 K in 9 ps and then to 100 K, and relaxed it. r²SCAN at 500 eV (PAW, Γ point, dipole correction) then relaxed it for up to 12 steps, towards 0.12 eV/Å. Atoms tagged 0 stayed where the potentials put them, and those tagged 2 moved as one body. The undoped stacks' and crystalline oxides' values were calculated beforehand in the DFT code, with the same PAW files. A threshold shift is the vacuum step of a blank, which is the same stack with a layer of HfO₂, less this stack's.", "check_against_measurements": "This method missed its check: for six elements, differences between mean shifts were 0.32 V off, where 0.25 was allowed and predicting no change gives 0.44. That supports a large change's direction, and not its size. The other quantities are unchecked. Measured with Ti alone, in other stacks: about +0.25 V for 1 nm of its oxide (Maeng et al., Applied Physics Letters 96, 082905, 2010). No measured shift was compared for V.", "limits": "There is no silicon channel, gate metal or fixed charge, and the layer was put at the interface by hand. The potentials have no explicit long-range electrostatics. PET-MAD's energies favour large dipoles more than r²SCAN's do, so it probably exaggerates differences between layers. The slab's free faces can set its gap. The melt's height is fixed by an assumed volume for each oxide, which the added thickness mostly repeats.", "note": "This is one small glass. Its step scatters from glass to glass by 0.6 to 1.2 V, depending on the layer, so only the mean of many is a prediction. A state's shares are as the DFT code divides it among the atoms, and another division would give other shares.", "zero_of_the_shifts": "The blank only adds HfO₂ to HfO₂, which should shift nothing, yet its vacuum step lies 0.26 ± 0.05 V from that of the stack with no layer, for an unknown cause. So the zero of these shifts is unsure by about that much, and those from the blank were mostly more negative than the measured ones. This layer's mean shift is negative from the blank and positive from the stack with no layer, so the calculation doesn't show which way it moves a threshold.", "threshold_shift_of_all_cells_V": {"mean": -0.18, "standard_error": 0.066, "cells": 126, "mean_from_the_stack_with_no_layer": 0.095}, "r2SCAN": {"vacuum_step_hafnia_less_silica_eV": -1.07, "slab_gap_eV": 1.896, "highest_filled_state_shares": {"O": 0.95, "Si": 0.0, "Hf": 0.05, "V": 0.0, "Ti": 0.0}, "lowest_empty_state_shares": {"O": 0.25, "Si": 0.0, "Hf": 0.0, "V": 0.65, "Ti": 0.09}, "threshold_shift_V": -0.556, "largest_force_left_eV_per_angstrom": 0.071, "dopants": {"Ti": {"effective_coordination_number": 4.75, "oxygen_bond_angstrom": 1.908, "share_of_its_oxygens_on_Si": 0.38, "share_of_its_oxygens_on_Hf": 0.33}, "V": {"effective_coordination_number": 4.06, "oxygen_bond_angstrom": 1.734, "share_of_its_oxygens_on_Si": 0.25, "share_of_its_oxygens_on_Hf": 0.25}}, "Si_O_Si_bridges": 44, "oxygens_on_one_Si": 9, "O_O_bonds": 0}, "structure_from_the_learned_potentials": {"cell_angstrom": [10.5, 10.5, 29.0], "elements": "O O O Si O Si Si Si O O O O O O Si O Si Si O O O O O O Si O Si O O Si Si Si O Si O O O Si Si O O O O O O O O Si O O O Si O Si O O O O O O Si O Si O Si O Si O Si O Si O O O O O O O Hf O O O O O O Hf Hf Hf O Hf O Hf O O Hf O O O O O O O O O O Hf O O Hf O O O O Hf O Hf Hf O O O O Hf O Hf O O Hf O O O Hf Hf O O Hf Hf Hf Hf O Hf Hf O O Hf V O V O O O O O O O Ti O O Ti Ti O O O Ti Ti Ti O O O O", "tags": "1010001111111110011110001100010101011111001110111010111000000010011100001121121121221222111112221212112112221122111122222121122111112122222122211111111111111111111111111", "positions_angstrom": [[7.656, 8.667, 11.902], [4.009, 0.845, 5.614], [1.179, 1.836, 12.07], [4.506, 9.771, 5.728], [3.148, 3.468, 6.081], [2.521, 4.906, 6.677], [2.706, 5.084, 9.525], [9.004, 2.952, 9.078], [5.1, 9.427, 12.225], [9.316, 6.457, 11.026], [8.968, 2.246, 12.568], [10.249, 8.579, 12.26], [3.616, 6.222, 10.24], [0.269, 5.785, 14.344], [4.945, 0.221, 13.152], [4.399, 2.02, 7.974], [7.486, 9.611, 5.92], [3.936, 2.273, 9.546], [5.031, 1.31, 16.383], [3.0, 3.556, 9.924], [9.046, 8.71, 9.813], [7.993, 0.663, 5.779], [10.472, 0.589, 6.163], [8.596, 8.468, 5.506], [6.179, 8.779, 11.231], [0.769, 5.986, 18.149], [9.773, 7.464, 6.062], [3.448, 8.718, 5.017], [9.188, 4.302, 8.191], [2.408, 0.848, 11.631], [3.411, 1.947, 6.676], [6.354, 3.652, 10.591], [0.634, 7.739, 5.172], [10.305, 2.662, 11.726], [2.069, 1.305, 7.334], [3.048, 1.067, 10.15], [5.599, 3.018, 14.371], [9.039, 8.081, 11.305], [0.214, 5.619, 11.061], [7.664, 3.113, 9.885], [2.666, 6.396, 5.969], [0.243, 10.16, 8.559], [1.055, 8.098, 10.045], [5.888, 4.994, 9.822], [10.495, 4.272, 11.901], [9.349, 5.873, 5.989], [6.009, 9.588, 9.807], [1.298, 8.344, 11.743], [1.102, 5.322, 9.712], [8.902, 1.745, 8.057], [5.27, 2.466, 10.419], [9.834, 4.478, 6.702], [5.754, 7.226, 11.191], [9.496, 2.849, 15.852], [10.157, 2.522, 10.114], [1.863, 9.152, 6.858], [10.144, 7.732, 7.638], [6.03, 9.548, 5.147], [9.42, 3.087, 5.897], [0.948, 4.583, 6.851], [9.185, 1.55, 6.457], [3.348, 5.159, 8.035], [5.207, 6.452, 9.905], [7.209, 9.273, 7.483], [2.166, 7.961, 5.743], [6.378, 0.967, 13.126], [10.43, 8.633, 8.983], [6.714, 3.818, 12.157], [1.078, 0.036, 7.219], [4.611, 9.432, 7.326], [5.838, 8.989, 8.281], [5.655, 7.423, 8.669], [7.925, 2.883, 15.257], [0.592, 9.659, 18.337], [1.688, 4.371, 23.93], [3.428, 6.002, 18.094], [8.381, 4.362, 20.238], [4.127, 0.862, 23.98], [9.806, 0.905, 18.486], [5.855, 4.323, 20.337], [1.723, 2.624, 21.974], [0.665, 2.636, 18.472], [1.687, 0.871, 23.927], [6.94, 7.865, 23.931], [8.368, 0.856, 20.046], [5.565, 4.365, 22.457], [0.316, 4.367, 22.455], [8.233, 6.114, 23.555], [0.592, 0.862, 20.32], [7.305, 2.632, 19.9], [2.274, 9.655, 15.352], [1.972, 6.136, 19.767], [4.382, 7.694, 16.37], [4.13, 4.364, 23.981], [5.564, 0.863, 22.458], [9.378, 0.866, 23.983], [2.168, 4.478, 15.993], [1.725, 9.615, 21.973], [5.947, 6.124, 18.432], [9.38, 4.366, 23.98], [3.09, 8.028, 19.592], [0.59, 7.812, 20.241], [9.696, 2.618, 22.165], [3.125, 4.468, 20.1], [0.15, 2.965, 14.636], [8.231, 9.613, 23.556], [9.701, 9.619, 22.167], [4.448, 2.613, 22.167], [7.201, 9.655, 19.823], [0.628, 4.465, 20.32], [6.975, 6.116, 21.972], [9.699, 6.116, 22.161], [2.357, 4.191, 13.419], [4.651, 4.373, 18.71], [5.818, 7.864, 20.306], [9.814, 4.332, 18.734], [8.23, 2.616, 23.558], [4.45, 9.612, 22.165], [6.976, 9.61, 21.974], [6.939, 4.368, 23.928], [1.689, 7.864, 23.924], [4.706, 1.041, 18.543], [1.726, 6.112, 21.968], [9.733, 7.997, 18.536], [6.036, 2.729, 18.252], [4.45, 6.113, 22.164], [0.314, 0.869, 22.457], [5.847, 0.951, 20.269], [5.656, 9.624, 18.388], [3.141, 0.748, 19.918], [1.847, 9.68, 19.869], [2.041, 2.611, 19.856], [9.381, 7.864, 23.977], [9.847, 7.508, 16.508], [0.316, 7.865, 22.452], [5.568, 7.863, 22.458], [2.98, 6.113, 23.553], [2.98, 2.615, 23.556], [4.13, 7.863, 23.981], [7.329, 6.15, 19.916], [2.981, 9.612, 23.555], [6.973, 2.614, 21.975], [6.936, 0.864, 23.928], [4.764, 7.779, 18.492], [1.828, 3.354, 14.78], [9.775, 1.419, 16.505], [3.364, 0.401, 15.858], [2.011, 6.978, 15.626], [4.927, 4.464, 16.513], [9.789, 4.321, 16.576], [3.637, 1.074, 12.709], [1.29, 6.53, 11.92], [1.932, 9.839, 11.632], [2.316, 8.05, 13.2], [1.89, 6.116, 13.728], [2.62, 1.859, 15.3], [8.772, 6.116, 18.495], [0.299, 6.113, 16.21], [3.362, 8.279, 14.74], [8.554, 9.646, 18.232], [3.215, 10.472, 17.475], [3.851, 6.311, 14.316], [7.267, 2.555, 13.336], [5.954, 2.915, 16.019], [3.725, 5.884, 16.126], [3.497, 2.706, 18.388], [8.641, 2.696, 18.379], [4.531, 9.969, 14.594], [8.336, 7.961, 20.096]]}, "structure_after_r2SCAN": {"cell_angstrom": [10.5, 10.5, 29.0], "elements": "O O O Si O Si Si Si O O O O O O Si O Si Si O O O O O O Si O Si O O Si Si Si O Si O O O Si Si O O O O O O O O Si O O O Si O Si O O O O O O Si O Si O Si O Si O Si O Si O O O O O O O Hf O O O O O O Hf Hf Hf O Hf O Hf O O Hf O O O O O O O O O O Hf O O Hf O O O O Hf O Hf Hf O O O O Hf O Hf O O Hf O O O Hf Hf O O Hf Hf Hf Hf O Hf Hf O O Hf V O V O O O O O O O Ti O O Ti Ti O O O Ti Ti Ti O O O O", "tags": "1010001111111110011110001100010101011111001110111010111000000010011100001121121121221222111112221212112112221122111122222121122111112122222122211111111111111111111111111", "positions_angstrom": [[7.652, 8.701, 11.897], [4.009, 0.845, 5.614], [1.206, 1.934, 12.094], [4.506, 9.771, 5.728], [3.148, 3.468, 6.081], [2.521, 4.906, 6.677], [2.714, 5.117, 9.53], [8.997, 2.96, 9.085], [5.228, 9.653, 12.302], [9.381, 6.521, 11.14], [9.034, 2.43, 12.686], [10.243, 8.721, 12.259], [3.628, 6.241, 10.242], [0.343, 6.227, 14.487], [5.008, 0.466, 13.192], [4.399, 2.02, 7.974], [7.486, 9.611, 5.92], [3.951, 2.322, 9.542], [5.114, 1.79, 16.478], [2.981, 3.582, 9.906], [9.034, 8.693, 9.806], [7.993, 0.663, 5.779], [10.472, 0.589, 6.163], [8.596, 8.468, 5.506], [6.171, 8.882, 11.256], [0.859, 6.525, 18.258], [9.773, 7.464, 6.062], [3.448, 8.718, 5.017], [9.188, 4.302, 8.191], [2.432, 0.955, 11.635], [3.411, 1.947, 6.676], [6.377, 3.72, 10.595], [0.634, 7.739, 5.172], [10.348, 2.787, 11.779], [2.069, 1.305, 7.334], [3.084, 1.117, 10.155], [5.702, 3.469, 14.46], [9.052, 8.142, 11.327], [0.309, 5.737, 11.158], [7.633, 3.111, 9.856], [2.666, 6.396, 5.969], [0.243, 10.16, 8.559], [1.051, 8.155, 10.067], [5.94, 5.089, 9.868], [10.618, 4.379, 11.984], [9.349, 5.873, 5.989], [5.994, 9.625, 9.798], [1.296, 8.482, 11.765], [1.133, 5.409, 9.78], [8.902, 1.745, 8.057], [5.261, 2.567, 10.444], [9.834, 4.478, 6.702], [5.64, 7.362, 11.239], [9.553, 3.367, 15.987], [10.127, 2.617, 10.176], [1.863, 9.152, 6.858], [10.144, 7.732, 7.638], [6.03, 9.548, 5.147], [9.42, 3.087, 5.897], [0.948, 4.583, 6.851], [9.185, 1.55, 6.457], [3.348, 5.159, 8.035], [5.208, 6.519, 9.948], [7.209, 9.273, 7.483], [2.166, 7.961, 5.743], [6.389, 1.3, 13.222], [10.424, 8.638, 8.985], [6.783, 3.96, 12.142], [1.078, 0.036, 7.219], [4.611, 9.432, 7.326], [5.838, 8.989, 8.281], [5.655, 7.423, 8.669], [8.003, 3.329, 15.352], [0.675, 10.244, 18.481], [1.795, 4.978, 24.064], [3.504, 6.54, 18.203], [8.471, 4.954, 20.368], [4.234, 1.469, 24.114], [9.894, 1.484, 18.65], [5.953, 4.911, 20.458], [1.83, 3.231, 22.107], [0.751, 3.232, 18.616], [1.794, 1.478, 24.06], [7.047, 8.472, 24.065], [8.459, 1.44, 20.201], [5.672, 4.972, 22.591], [0.424, 4.975, 22.588], [8.34, 6.721, 23.688], [0.699, 1.458, 20.451], [7.385, 3.213, 20.031], [2.373, 10.066, 15.469], [2.052, 6.706, 19.892], [4.457, 8.174, 16.451], [4.237, 4.971, 24.115], [5.672, 1.47, 22.592], [9.485, 1.474, 24.116], [2.27, 4.895, 16.107], [1.832, 10.223, 22.106], [6.02, 6.702, 18.55], [9.488, 4.973, 24.114], [3.176, 8.601, 19.682], [0.686, 8.392, 20.361], [9.803, 3.226, 22.298], [3.228, 5.055, 20.23], [0.214, 3.429, 14.774], [8.338, 10.221, 23.69], [9.808, 10.226, 22.301], [4.555, 3.221, 22.301], [7.286, 10.238, 19.953], [0.719, 5.071, 20.448], [7.082, 6.724, 22.105], [9.806, 6.723, 22.295], [2.422, 4.541, 13.535], [4.746, 4.926, 18.84], [5.906, 8.454, 20.418], [9.89, 4.914, 18.866], [8.337, 3.223, 23.691], [4.557, 10.22, 22.298], [7.083, 10.217, 22.107], [7.046, 4.975, 24.061], [1.796, 8.472, 24.058], [4.784, 1.595, 18.66], [1.833, 6.72, 22.102], [9.815, 8.589, 18.662], [6.11, 3.271, 18.368], [4.557, 6.721, 22.298], [0.421, 1.476, 22.591], [5.93, 1.536, 20.389], [5.747, 10.189, 18.499], [3.234, 1.305, 20.025], [1.937, 10.25, 20.008], [2.13, 3.191, 19.988], [9.488, 8.471, 24.111], [9.946, 8.087, 16.628], [0.424, 8.472, 22.586], [5.675, 8.47, 22.591], [3.088, 6.72, 23.687], [3.087, 3.222, 23.69], [4.237, 8.47, 24.115], [7.412, 6.737, 20.039], [3.088, 10.219, 23.689], [7.08, 3.221, 22.108], [7.044, 1.472, 24.061], [4.85, 8.354, 18.593], [1.9, 3.763, 14.915], [9.857, 1.961, 16.679], [3.484, 0.829, 15.958], [2.079, 7.415, 15.782], [5.018, 4.952, 16.627], [9.828, 4.846, 16.697], [3.655, 1.216, 12.708], [1.37, 6.703, 11.996], [1.942, 9.951, 11.584], [2.304, 8.332, 13.296], [1.978, 6.479, 13.863], [2.72, 2.249, 15.355], [8.85, 6.707, 18.616], [0.351, 6.662, 16.341], [3.41, 8.681, 14.852], [8.631, 10.231, 18.37], [3.292, 10.98, 17.587], [3.89, 6.711, 14.452], [7.35, 2.836, 13.427], [6.037, 3.402, 16.112], [3.796, 6.347, 16.282], [3.581, 3.267, 18.526], [8.718, 3.273, 18.525], [4.628, 10.329, 14.687], [8.431, 8.549, 20.228]]}, "run_times": ["melt and quench of 2 cells with the learned potential PET-MAD, 64 runs (169 atoms): 1,965 to 6,290 s each on 4 vCPUs (AMD EPYC, Intel Xeon).", "r²SCAN relaxation, 128 runs (169 atoms): 113 to 1,026 s each on 16 vCPUs (AMD EPYC, Intel Xeon).", "HSE06 single point, 4 runs (169 atoms): 698 to 1,092 s each on 16 vCPUs (AMD EPYC, Intel Xeon)."]}